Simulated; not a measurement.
{"formula": "PtCuAuZn", "space_group": "Pmmm", "property": "relaxed structure and formation energy", "method": {"name": "r²SCAN", "program": "dft", "known_error": "On alloys and other crystals with few anions or none in our tests, it missed measured formation enthalpies by 0.05 eV per atom and volumes by 1.5% on average. Its competing phases and elements may have used any of our builds. Put on one zero, their energies agreed within 0.13 meV per atom in nine of ten, but about one magnetic run in fifty ended in another state."}, "notes": ["A learned potential took the relaxation's first steps, and DFT finished it. No distortion of lower symmetry was looked for, except any that an order of spins or orbitals brings, so the crystal may be unstable against one.", "The values with spin–orbit coupling rest on a further run, with no atom moved. All the others leave it out.", "The hull is built from a list of measured and predicted phases of these elements, in the same method. Most of those were relaxed by a learned potential and then loosely by DFT, which in a few left the potential's cell as it was.", "In our tests the cohesive energies of 22 transition metals missed by 0.4 eV per atom on average, and a compound carries its elements' errors in proportion.", "The states at the Fermi level are averaged over about 0.1 eV.", "The formation energy is relative to fcc Pt, fcc Cu, fcc Au and hcp Zn.", "Our list of phases has no other structure of this formula, so none was compared."], "values": {"formation_energy_eV_per_atom": -0.323, "energy_above_hull_meV_per_atom": 21, "cohesive_energy_eV_per_atom": 3.94, "band_gap_eV": 0.0, "states_at_fermi_level_per_eV_per_atom": 0.19, "unenhanced_sommerfeld_coefficient_mJ_per_K2_per_mol_of_atoms": 0.44, "density_g_per_cm3": 15.09, "volume_Å3_per_atom": 14.33, "magnetic_order": "none", "formation_energy_with_spin_orbit_eV_per_atom": -0.318, "band_gap_with_spin_orbit_eV": 0.0, "states_at_fermi_level_with_spin_orbit_per_eV_per_atom": 0.2, "dimensions_of_bonding": 3, "is_polar": false, "nearest_neighbours_Å": {"Cu–Au": 2.67, "Pt–Zn": 2.67}, "neighbours": {"Pt": "4 Zn at 2.67 Å, 4 Cu at 2.71 Å and 4 Au at 2.81 Å [cuboctahedron]", "Cu": "4 Au at 2.67 Å, 4 Pt at 2.71 Å and 4 Zn at 2.81 Å [cuboctahedron]", "Au": "4 Cu at 2.67 Å, 4 Zn at 2.71 Å and 4 Pt at 2.81 Å [cuboctahedron]", "Zn": "4 Pt at 2.67 Å, 4 Au at 2.71 Å and 4 Cu at 2.81 Å [cuboctahedron]"}, "shortest_distances_of_other_pairs_Å": {"Pt–Pt": 3.64, "Cu–Cu": 3.64, "Au–Au": 3.64, "Zn–Zn": 3.64}, "lowest_mixture_of_other_formulas": [{"formula": "CuAu", "space_group": "P4/mmm", "share_of_atoms": 0.5, "formation_energy_eV_per_atom": -0.055, "structure_is_from": "the Materials Project"}, {"formula": "PtZn", "space_group": "P4/mmm", "share_of_atoms": 0.5, "formation_energy_eV_per_atom": -0.632, "structure_is_from": "the Materials Project"}], "energy_above_that_mixture_meV_per_atom": 21}, "structure": {"cell": {"a": 3.643, "b": 3.916, "c": 4.018}, "sites": [["Pt", "1a", 0, 0, 0], ["Cu", "1d", 0.5, 0, 0.5], ["Au", "1g", 0, 0.5, 0.5], ["Zn", "1f", 0.5, 0.5, 0]], "relaxed_in": "r²SCAN", "before_relaxation": {"source": "a calculated one from the Open Quantum Materials Database", "space_group": "Pmmm", "cell": {"a": 3.662, "b": 3.967, "c": 4.053}, "sites": [["Pt", "1a", 0, 0, 0], ["Cu", "1d", 0.5, 0, 0.5], ["Au", "1g", 0, 0.5, 0.5], ["Zn", "1f", 0.5, 0.5, 0]]}}, "notes_on_the_results": {"notes": ["No lower state came from starting with parallel spins.", "Its electrons could fill whole bands, but these overlap the next by at least 1.93 eV."]}, "run_times": {"relaxation_and_ground_state": ["The learned potential PET-MAD, first guess at the structure, which DFT may not use (4 atoms): 15 s on 4 vCPUs (AMD EPYC).", "r²SCAN single point, 4 runs (4 atoms): from 6 s (150 k-points, spin-polarised) to 11 s (560 k-points, spin-polarised, light settings) on 4 vCPUs (AMD EPYC), summing to 36 s.", "r²SCAN relaxation (4 atoms, 640 k-points, 6 steps): 14 s on 4 vCPUs (AMD EPYC).", "r²SCAN relaxation (4 atoms, 3,640 k-points, 7 steps): 21 s on 16 vCPUs (AMD EPYC).", "r²SCAN single point with band energies (4 atoms, 784 k-points, bands at 576 k-points): 15 s on 4 vCPUs (AMD EPYC).", "r²SCAN single point with density of states (4 atoms, 2,662 k-points): 27 s on 4 vCPUs (AMD EPYC).", "r²SCAN+SOC single point with density of states (4 atoms, 2,662 k-points): 30 s on 16 vCPUs (AMD EPYC).", "Together these used 21 vCPU-minutes."]}}